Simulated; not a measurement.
{"formula": "GaN", "space_group": "F-43m", "property": "relaxed structure and ground state", "method": {"name": "r²SCAN-L", "program": "VASP 6.6.1", "in_general": "The crystal is relaxed with density functional theory in VASP, a plane-wave PAW code, using r²SCAN-L, a meta-GGA functional that takes the density's Laplacian in place of the orbitals' kinetic energy, with spin. DFT starts from a learned potential's guess (PET-MAD or PET-OMat) where that lies near the starting structure, and from the starting structure too where the guess goes far. A few collinear magnetic orders are tried wherever a moment survives, and the relaxation keeps the starting symmetry unless such an order lowers it. All this is at 0 K, for perfectly ordered crystals, without zero-point energy, spin–orbit coupling, a Hubbard U or long-range dispersion forces. VASP gives the energies, forces and stresses, and our own optimiser moves the atoms and the cell, with the stress corrected for the finite cutoff. With moments it converges badly in VASP at these settings. In our tests on 16 small magnets a tenth of its runs failed, and only four crystals had a result after four or more hours on 16 CPUs. Four elements that it doesn't take here converged in it to energies that seem too low by over 0.1 eV per atom, and a compound could do the same.", "caveats": ["In our tests this functional took one or more elements, which it isn't run on, to energies that seem too low by over 0.1 eV per atom. A compound could do the same."]}, "values": {"volume_Å3_per_atom": 11.55, "density_g_per_cm3": 6.02, "formation_energy_eV_per_atom": -0.564, "band_gap_eV": 1.78, "least_direct_gap_eV": 1.78, "magnetic_order": "none"}, "structure": {"cell": {"a": 4.521}, "sites": [["Ga", "4a", 0, 0, 0], ["N", "4c", 0.25, 0.25, 0.25]], "relaxed_in": "r²SCAN-L", "starting_structure": "a calculated one from the Open Quantum Materials Database", "before_relaxation": {"space_group": "F-43m", "cell": {"a": 4.516}, "sites": [["Ga", "4a", 0, 0, 0], ["N", "4c", 0.25, 0.25, 0.25]]}}, "notes_on_the_results": {"notes": ["Relaxed GaN: space group F-43m, 2 atoms in the primitive cell, 11.55 Å³ per atom, 6.02 g/cm³", "Neighbours: Ga has 4 N at 1.96 Å [GaN₄ tetrahedron]. N has 4 Ga at 1.96 Å. The shortest Ga–Ga distance is 3.20 Å.", "Formation energy: −0.564 eV per atom, from α-Ga (space group Cmce) and N₂ molecules.", "Magnetism: no moments survive from a start with parallel spins.", "Band gap (r²SCAN-L): 1.78 eV, direct, at Γ."]}, "run_times": {"this_calculation": ["VASP, r²SCAN-L single point, 2 runs (2 atoms): 18 s (6×6×6 k-mesh, spin-polarised, light settings) and 24 s (10×10×10 k-mesh) on 4 vCPUs (AMD EPYC).", "The learned potential PET-OMat, finite-difference Hessian to precondition DFT's relaxation (2 atoms): 9 s on 4 vCPUs (AMD EPYC).", "VASP, r²SCAN-L relaxation (2 atoms, 6×6×6 k-mesh, 3 steps): 34 s on 4 vCPUs (AMD EPYC).", "VASP, r²SCAN-L single point with band energies (2 atoms, 7×7×7 k-mesh, bands at 98 k-points): 49 s on 4 vCPUs (AMD EPYC).", "Together these used 8.9 vCPU-minutes."]}}